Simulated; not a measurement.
{"formula": "CaLaFeTaO6", "space_group": "Pc", "property": "lattice thermal conductivity", "of": {"temperature_K": 600}, "method": {"name": "the phonons' Boltzmann equation with three-phonon, four-phonon and isotope scattering but none by spins, and wave-like tunnelling between branches, on forces from r²SCAN+U", "program": "The DFT code, phono3py 4.13 and FourPhonon 1.3, with our own scripts for the force constants", "known_error": "In our test of r²SCAN near 300 K on 7 crystals with such strongly damped phonons, it was typically a factor of 1.4 from the measured value, and mostly too low. None of those was a metal or a magnet, or held hydrogen."}, "notes": ["The crystal is taken as perfectly ordered, and any mixing of its elements on one kind of site, as in a solid solution, would usually lower the conductivity, and greatly if their masses differ widely.", "The conductivity is a mean over directions, for the perfect lattice as it is at 0 K, whether or not that survives to this temperature.", "The force constants were fitted to the forces in 70 randomly displaced supercells, with Born charges found by perturbation theory with PBEsol+U, on the crystal as relaxed in that, with a U of 3.5 eV on Fe.", "The forces are those of the antiferromagnetic state that was calculated, at 0 K. Heat that the spins carry is left out, and so is their scattering of phonons. That scattering would lower the lattice's part, above all where the spins are disordered. In our test at 300 K, MnF₂, MnO and MnTe, and NiO and Fe₂O₃ with a U, came out at 0.7 to 1.4 times their measured conductivities, but Cr₂O₃ at 3.4 times.", "The strongest bonds set the cubic forces' share, which says little of a loosely held atom.", "The carriers' medians are weighted by the heat that each mode carries, and that of the free path needn't be the product of the other two. These medians follow whichever modes still carry the heat, so more scattering can raise them.", "Branches are counted from the lowest at each wavevector.", "The phonons' mesh has 315 wavevectors, and a listed mode's share of the heat is that of all its equivalent wavevectors together. The modes nearest Γ also stand for the longer waves that the mesh misses, so their shares, and those of the lowest frequencies, depend on the mesh.", "Tunnelling between branches is in the conductivity, and is left out of the shares of the heat and of the medians.", "The heat capacity and the diffusivity too are the vibrations' alone.", "Wavevectors q are in the reciprocal axes of the conventional cell.", "The values leave out spin–orbit coupling.", "The remaining notes are on the crystal's structure and ground state.", "In our tests on oxides, the gap in r²SCAN with a U missed measured ones by 0.5 eV on average, and was about as often too wide as too narrow.", "r²SCAN+U can choose the wrong magnetic order, or give one to a crystal that really has none."], "caution": "Some of these results are doubtful; see the notes after them.", "structure": {"cell": {"a": 5.588, "b": 5.774, "c": 9.545, "beta": 125.11}, "sites": [["Ca", "2a", 0, 0.1927, 0], ["La", "2a", 0.469, 0.3012, 0.4962], ["Fe", "2a", 0.2345, 0.2504, 0.7487], ["Ta", "2a", 0.7323, 0.2462, 0.2466], ["O", "2a", 0.0659, 0.0559, 0.2953], ["O", "2a", 0.3962, 0.4349, 0.1995], ["O", "2a", 0.4934, 0.0354, 0.6987], ["O", "2a", 0.5884, 0.2763, 0.0026], ["O", "2a", 0.8873, 0.2175, 0.4938], ["O", "2a", 0.9688, 0.4657, 0.7997]], "relaxed_in": "r²SCAN+U (U = 2.5 eV on Fe)", "starting_structure": "a calculated one from the Materials Project"}, "values": {"conductivity_W_per_m_K": 1.8, "conductivity_by_axis_W_per_m_K": {"a": 1.9, "b": 1.6, "c": 1.9}, "principal_conductivities_W_per_m_K": [1.6, 1.8, 2.1], "isotopically_pure_conductivity_W_per_m_K": 1.8, "conductivity_in_100_nm_grains_W_per_m_K": 1.6, "conductivity_by_axis_within_one_100_nm_grain_W_per_m_K": {"a": 1.7, "b": 1.4, "c": 1.6}, "frequency_below_which_heat_is_carried_in_100_nm_grains_cm-1": {"50%": 53, "90%": 305}, "percent_of_heat_by_the_lowest_three_branches_in_100_nm_grains": 70, "lattice_thermal_diffusivity_mm2_per_s": 0.59, "isochoric_heat_capacity_MJ_per_m3_K": 3.1, "heat_carriers": {"median_free_path_nm": 15, "median_speed_km_per_s": 2.7, "median_lifetime_ps": 4.0, "percent_of_heat_capacity_that_carries_half_the_heat": 0.31}, "frequency_below_which_heat_is_carried_cm-1": {"50%": 50, "90%": 259}, "percent_of_heat_by_frequency_cm-1": {"0 to 50": 46, "50 to 100": 36, "100 to 150": 3, "150 to 200": 3, "200 to 250": 2, "250 to 300": 2, "300 to 350": 2, "350 to 400": 2, "over 400": 4}, "percent_of_heat_by_branch": {"1": 21, "2": 28, "3": 26, "4": 2, "5": 4, "6": 1, "7 to 60": 18}, "modes_that_carry_the_most_heat": [{"branch": 3, "at": "q = (1/9, 0, 0)", "equivalent_wavevectors": 2, "frequency_cm-1": 50, "speed_km_per_s": 5.9, "lifetime_ps": 8.5, "percent_of_heat": 5.0}, {"branch": 3, "at": "q = (0, 1/7, 0)", "equivalent_wavevectors": 2, "frequency_cm-1": 45, "speed_km_per_s": 5.1, "lifetime_ps": 8.5, "percent_of_heat": 4.3}, {"branch": 3, "at": "q = (1/9, 0, −1/5)", "equivalent_wavevectors": 2, "frequency_cm-1": 43, "speed_km_per_s": 5.4, "lifetime_ps": 8.3, "percent_of_heat": 3.9}, {"branch": 2, "at": "q = (0, 1/7, 0)", "equivalent_wavevectors": 2, "frequency_cm-1": 28, "speed_km_per_s": 3.2, "lifetime_ps": 19, "percent_of_heat": 3.7}, {"branch": 3, "at": "q = (0, 0, 1/5)", "equivalent_wavevectors": 2, "frequency_cm-1": 51, "speed_km_per_s": 5.8, "lifetime_ps": 5.8, "percent_of_heat": 3.3}, {"branch": 2, "at": "q = (1/9, 0, −1/5)", "equivalent_wavevectors": 2, "frequency_cm-1": 24, "speed_km_per_s": 3.1, "lifetime_ps": 19, "percent_of_heat": 2.9}, {"branch": 2, "at": "q = (0, 0, 1/5)", "equivalent_wavevectors": 2, "frequency_cm-1": 30, "speed_km_per_s": 3.3, "lifetime_ps": 15, "percent_of_heat": 2.7}, {"branch": 3, "at": "q = (0, 1/7, 1/5)", "equivalent_wavevectors": 4, "frequency_cm-1": 70, "speed_km_per_s": 4.9, "lifetime_ps": 3.6, "percent_of_heat": 2.5}], "heat_capacity_weighted_anharmonic_linewidth_percent_of_frequency": 6.9, "cubic_forces_at_classical_thermal_displacements_percent_of_harmonic": 22, "four_phonon_percent_of_heat_carrying_phonons_scattering": 10, "tunnelling_percent_of_conductivity": 40}, "ground_state": {"method": "r²SCAN+U", "program": "dft", "energy_above_hull_meV_per_atom": 0, "magnetic_order": "antiferromagnetic"}, "notes_on_the_results": {"notes": ["Those differ slightly, which adds to the error of any difference between the runs, and can by itself fail a check.", "The direction of the lowest principal value lies along b.", "The conductivity would be 7% higher without four-phonon scattering, and unchanged in the relaxation-time approximation.", "Our own correction for the longest sound waves, which phono3py's mesh samples poorly, gives 12% of the conductivity.", "The grains' walls are taken to scatter every phonon. The conductivity in grains includes 0.73 W/(m K) of tunnelling, which was calculated again with the walls' scattering added to the modes' widths. The values by axis within one grain include tunnelling.", "Tunnelling isn't calculated again for the mean values without four-phonon scattering and with one isotope of each element, but is held at 0.73 W/(m K).", "By the fitted force constants, the lowest optical mode at Γ is 78 cm⁻¹, moving the atoms mostly along a, with 46% of its kinetic energy on La and 43% on Ta; and the lowest mode of the waves that double the cell, at q = (0, 0, 1/2), is 58 cm⁻¹, moving the atoms mostly along a, with 39% of its kinetic energy on Ta, 34% on La and 15% on O. A mode can be low because its atoms are heavy, so these shares needn't show which atom is held most loosely.", "At 600 K its phonons are strongly damped. Heat then also shifts their frequencies, which is left out, and can change the value by a third or more.", "A separate calculation of its harmonic spectrum, by frozen waves, found no imaginary mode at its own wavevectors.", "The remaining notes are on the crystal's structure and ground state.", "The lowest calculated mixture of competing phases rests on the fitted energy of Fe, with which that metal's compounds are usually off by 0.1 eV for each of its atoms, and seldom by over 0.3. Alloys and other metal-rich compounds of Fe are left out in r²SCAN+U, and one of them might lower the mixture."]}, "run_times": {"this_property": ["Drawing of randomly displaced supercells: 7 s on 4 vCPUs (Intel Xeon).", "r²SCAN+U single point, 73 runs (spin-polarised): from 52 s (120 atoms, 4 k-points) to 26 min (200 atoms, 6 k-points) on 16 vCPUs, summing to 7.8 h.", "r²SCAN+U single point (200 atoms, 3 k-points, spin-polarised): 82 min on 16 vCPUs (Intel Xeon).", "PBEsol+U single point, 3 runs (40 atoms, spin-polarised): from 49 s (16 k-points) to 7.4 min (80 k-points) on 4 vCPUs (Intel Xeon), summing to 9.1 min.", "PBEsol+U search for the lowest filling of the orbitals (40 atoms, 9 k-points, spin-polarised, light settings): 3.7 min on 4 vCPUs (AMD EPYC 9R45).", "PBEsol+U relaxation (40 atoms, 16 k-points, spin-polarised, 6 steps): 69 s on 4 vCPUs (AMD EPYC).", "PBEsol+U single point with band energies, 2 runs (40 atoms, 80 k-points, spin-polarised): 2.3 min (bands at 10 k-points) and 5.9 min (bands at 62 k-points) on 4 vCPUs (AMD EPYC 9R45).", "PBEsol+U single point with band energies (40 atoms, 80 k-points, bands at 49 k-points, spin-polarised): 2.4 min on 16 vCPUs (Intel Xeon).", "PBEsol+U DFPT permittivity and Born charges with their ground state (40 atoms, 32 k-points, further k-points of its own for the field's response, spin-polarised): 14 min on 16 vCPUs (Intel Xeon).", "phono3py and FourPhonon, phonon Boltzmann transport with three-phonon scattering and randomly sampled four-phonon processes, after a fit of force constants to given forces (20 atoms, 315 three-phonon q-points): 11 min on 16 vCPUs (AMD EPYC).", "Together these used 156 vCPU-hours."]}}